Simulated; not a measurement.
{"formula": "FrK2Ho(PO4)2", "space_group": "P-3m1", "property": "refractive index and optical absorption", "method": {"name": "r²SCAN by independent particles, moved to HSE06's gap, without excitons, local fields, phonons or spin–orbit coupling", "program": "our DFT code", "known_error": "We have no test with 4f electrons held in the core, and in our tests on 54 other crystals with direct gaps over 1.2 eV, it missed the refractive index measured below the gap by 3% on average."}, "notes": ["The 4f electrons of Ho are held in the core, so every transition from or to them is missing, and the real crystal can absorb light below these onsets.", "The onsets share the error of HSE06's gap. In our tests on 19 crystals other than halides to which it gave over 6 eV, HSE06 missed the measured gap, mostly an edge of absorption, by 0.65 eV on average, and was usually too narrow.", "The remaining notes are on the crystal's structure and ground state.", "Nearly all the compounds of Fr from which the hull is built are copies of like elements' compounds, so a missing competing phase is likelier than usual.", "Ho is calculated as trivalent, with its 4f electrons held in the core, so their moment and levels are left out. Its PAW file is pslibrary's, regenerated with an added f projector that was set by agreement with VASP.", "The gap in r²SCAN is usually too narrow, but the 4f levels that are left out, above all Pr's and Tb's, can really lie inside a wide gap, and make the real one narrower still.", "The ground state's values with spin–orbit coupling are our DFT code's without it, plus the changes that VASP finds in r²SCAN, since our DFT code can't add it with our PAW files that hold 4f electrons in the core."], "values": {"refractive_index_at_long_wavelengths": 1.65, "electronic_permittivity": 2.71, "refractive_index_at_589_nm": 1.66, "birefringence_at_long_wavelengths": 0.002, "birefringence_at_589_nm": 0.003, "abbe_number": 67, "onset_of_direct_absorption_at_1_per_μm_eV": 7.2, "onset_above_band_gap_eV": 0.61, "onset_of_direct_absorption_at_10_per_μm_eV": 7.77, "direct_absorption_at_589_nm_per_μm": 0, "efficiency_of_an_ideal_solar_cell_0.5_μm_thick_by_direct_absorption_percent": 0.0}, "structure": {"cell": {"a": 5.659, "c": 8.051}, "sites": [["Fr", "1a", 0, 0, 0], ["K", "2d", "1/3", "2/3", 0.251], ["Ho", "1b", 0, 0, 0.5], ["P", "2d", "1/3", "2/3", 0.7276], ["O", "2d", "1/3", "2/3", 0.9156], ["O", "6i", 0.1851, 0.8149, 0.6597]], "relaxed_in": "r²SCAN", "starting_structure": "a guess, made by putting other elements into another crystal's structure, with its cell estimated from like compounds, by learned potentials and a fit to DFT's volumes"}, "ground_state": {"method": "r²SCAN", "program": "our DFT code", "energy_above_hull_meV_per_atom": 0, "magnetic_order_without_4f_moments": "none"}, "notes_on_the_results": {"notes": ["Every transition is moved up by 0.98 eV, which makes the least direct gap 6.74 eV, as in HSE06. The band gap in HSE06 is 6.60 eV, and without phonons nothing is absorbed between the two.", "The transition across r²SCAN's least direct gap, at Γ, is weak: its Kane energy 2|p|²/m is 0.41 eV, as a mean over polarisations (0.61 across c and 0.00 along c). That is summed over the 2 transitions within about 0.03 eV of the lowest. The first transition at that point whose mean Kane energy is 1 eV or more lies 0.48 eV higher.", "Direct absorption that is under 1 per μm, but can still matter in a thick piece, begins at the least direct gap of 6.74 eV.", "Some polarisation reaches 1 per μm at 7.18 eV, and at 7.63 eV all of them do, a spread of 0.45 eV. By axis, it is first reached at 7.18 eV across c and 7.63 eV along c.", "Up to 14 eV, the mean ε₂, smoothed by 0.1 eV, has peaks of 2.2 at 8.5 eV, 3.0 at 10.2 eV and 3.2 at 11.0 eV."]}, "run_times": {"this_property": ["Our DFT code, HSE06 single point with band energies (14 atoms, 36 k-points, bands at 3 k-points): 1.7 min on 16 vCPUs (Intel Xeon).", "Our DFT code, r²SCAN single point with independent-particle optics, 2 runs (14 atoms, 100 k-points): 32 s (1 k-point for the optics, 37 empty bands) and 8.8 min (55 empty bands, k·p interpolation between the k-points) on 4 vCPUs (Intel Xeon).", "Together these used 65 vCPU-minutes."]}}